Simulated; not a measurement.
{"formula": "Y5MgS6", "space_group": "C2/m", "property": "orbital make-up of the electronic states", "method": {"name": "r²SCAN, with Löwdin's projections of the states", "program": "our DFT code", "known_error": "In our tests on 61 crystals, our DFT code and VASP agreed within 0.05 eV on a centre and 1 point on a share nine times in ten, but another choice of orbitals often changes a share by 10 to 60% of itself, and typically moves a centre by 0.1 eV, or by 0.3 for an early metal's d and 0.7 for a metal's p."}, "notes": ["Our DFT code projects the states on free atoms' orbitals, made orthogonal by Löwdin's method, and our own script averages over energy, so counts and shares are approximate.", "A shell's centre is the mean energy of the middle 80% of its filled states, over all its element's atoms, and its marks are the means around their 10% and 90% points. Its count includes its share of the bonds, so a formally empty shell has one too.", "Energies are from the Fermi level, and states are counted down to −17 eV. A shell may have gaps between its marks, so its centre is a mean and needn't be a level. Weight in a distant band can pull a mark far out, and the centre too.", "Densities of states are of both spins, and are converged to about 5%, except beside narrow peaks and in dips. Those at the Fermi level are averaged over about 0.1 eV, so beside a steep edge they take in its tail.", "The rest of the states lies in shells that aren't named, such as most elements' outer s, or in no orbital, as between the atoms. Most metals' empty p shells aren't projected on, so their neighbours' counts and shares take in part of that weight.", "The d shell of Y is wide enough to take in part of the neighbours' states, so its weight in the filled states and at the Fermi level can be too high."], "structure": {"cell": {"a": 6.71, "b": 11.675, "c": 6.699, "beta": 109.59}, "sites": [["Y", "2a", 0, 0, 0], ["Y", "4g", 0, 0.3304, 0], ["Y", "4h", 0, 0.1669, 0.5], ["Mg", "2d", 0, 0.5, 0.5], ["S", "4i", 0.2632, 0, 0.741], ["S", "8j", 0.2398, 0.3405, 0.7414]], "relaxed_in": "r²SCAN", "starting_structure": "a calculated one from the Alexandria database"}, "values": {"filled_shells": {"Y 4d": {"electrons_per_atom": 2.2, "centre_eV": null, "lower_mark_eV": null, "upper_mark_eV": -0.3}, "S 3p": {"electrons_per_atom": 4.8, "centre_eV": -5.5, "lower_mark_eV": -6.8, "upper_mark_eV": -4.5}}, "states_at_the_fermi_level_per_eV_per_atom": 0.34, "mean_states_per_eV_per_atom_in_ranges_from_the_fermi_level": {"−1.5 to 0 eV": 0.25, "−0.3 to 0 eV": 0.34, "0 to 0.3 eV": 0.34, "0 to 1.5 eV": 0.52}, "shares_at_the_fermi_level_percent": {"Y 4d": 81, "S 3p": 8, "the rest": 10}, "states_at_the_fermi_level_per_eV_per_atom_of_its_element": {"Y 4d": 0.67, "S 3p": 0.056}}, "ground_state": {"method": "r²SCAN", "program": "our DFT code", "energy_above_hull_meV_per_atom": 47, "magnetic_order": "none"}, "notes_on_the_results": {"notes": ["Part of Y 4d lies far down, among the s bands, which pull its lower mark down to −11.9 eV, and can pull its centre too, which comes out at −4.18 eV, so neither is given as a value.", "Within 1.5 eV of the Fermi level the density of states, per eV and atom and averaged over about 0.1 eV, is highest (0.72) at the upper end of that range. Within 1.5 eV of the Fermi level it is lowest (0.12) at the lower end of that range."]}, "run_times": {"this_property": ["Our DFT code, r²SCAN single point with density of states (12 atoms, 294 k-points, 1,584-point k-mesh for the density of states): 44 s on 16 vCPUs (AMD EPYC)."]}}